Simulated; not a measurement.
{"formula": "AgMg2F5", "space_group": "Cmcm", "property": "Seebeck coefficient against doping and temperature", "of": {"carriers": "holes"}, "method": {"name": "Boltzmann equation at a constant relaxation time, on r²SCAN's bands with spin–orbit coupling", "program": "The DFT code and BoltzTraP2 26.3.1", "known_error": "In our only tests with gaps over 1 eV in r²SCAN, on three oxides and TiCoSb, whose gaps reach 2.2 eV, it fell short of all 14 measured coefficients, typically by a third. Our checks add no k-points between the lines that a note describes, so a value can occasionally be off by several times what they show, above all where many bands cross near an edge, as in a supercell."}, "notes": ["Each mass is that of one parabolic band with as many holes and the same conductivity or Seebeck coefficient.", "While one sign of carrier conducts, the coefficient depends on how the relaxation time changes with energy, and not on its length. The second set of values has scattering in proportion to the density of states, which in doped crystals missed measurements by more, nearly always falling short, and sometimes had the wrong sign.", "Doping only moves the Fermi level in the static crystal's bands, which is crude at 10²¹ per cm³. Phonon drag and polarons are left out, and whether the crystal can be so doped or so heated isn't calculated.", "The remaining notes are on the crystal's structure and ground state.", "r²SCAN puts Cu's and Ag's filled d levels too high, so such a compound's gap is typically 1 to 2 eV too narrow, and can close."], "caution": "Some of these results are doubtful; see the notes after them.", "values": {"net_doping_per_cm3": [1e+18, 1e+19, 1e+20, 1e+21], "seebeck_coefficient_microvolt_per_K": {"300 K": [750, 552, 354, 160], "600 K": [804, 606, 408, 208], "900 K": [827, 628, 430, 229]}, "seebeck_coefficient_with_scattering_by_density_of_states_microvolt_per_K": {"300 K": [741, 543, 345, 155], "600 K": [815, 617, 419, 223], "900 K": [842, 643, 445, 245]}, "seebeck_coefficient_by_axis_microvolt_per_K": {"a": {"300 K": [758, 559, 361, 167], "600 K": [811, 612, 414, 214], "900 K": [831, 632, 434, 233]}, "b": {"300 K": [null, null, null, null], "600 K": [null, null, null, null], "900 K": [1254, 1056, 857, 652]}, "c": {"300 K": [708, 509, 310, 104], "600 K": [746, 547, 348, 145], "900 K": [773, 574, 376, 175]}}, "conductivity_over_relaxation_time_1e18_per_ohm_m_s": {"300 K": [0.006, 0.06, 0.6, 5.8], "600 K": [0.0055, 0.055, 0.55, 5.3], "900 K": [0.005, 0.05, 0.5, 4.9]}, "conductivity_over_relaxation_time_by_axis_1e18_per_ohm_m_s": {"a": {"300 K": [0.015, 0.15, 1.5, 15], "600 K": [0.015, 0.15, 1.5, 15], "900 K": [0.014, 0.14, 1.4, 14]}, "b": {"300 K": [null, null, null, null], "600 K": [null, null, null, null], "900 K": [8.6e-06, 8.6e-05, 0.00088, 0.01]}, "c": {"300 K": [0.0027, 0.027, 0.26, 2.1], "600 K": [0.0016, 0.016, 0.16, 1.3], "900 K": [0.0011, 0.011, 0.11, 0.96]}}, "fermi_level_below_the_valence_band_top_eV": {"300 K": [-0.17, -0.11, -0.05, 0.02], "600 K": [-0.38, -0.27, -0.15, -0.01], "900 K": [-0.61, -0.43, -0.25, -0.06]}, "conductivity_mass_in_electron_masses": {"300 K": [4.7, 4.7, 4.7, 4.9], "600 K": [5.2, 5.2, 5.2, 5.3], "900 K": [5.6, 5.6, 5.6, 5.7]}, "seebeck_mass_in_electron_masses": {"300 K": [7.3, 7.3, 7.2, 6.7], "600 K": [5.6, 5.6, 5.5, 5.2], "900 K": [4.4, 4.4, 4.4, 4.1]}, "highest_power_factor_over_relaxation_time_1e10_W_per_m_K2_s": {"300 K": 15, "600 K": 23, "900 K": 26}, "doping_at_that_power_factor_per_cm3": {"300 K": 9e+20, "600 K": 1e+21, "900 K": 1e+21}, "seebeck_coefficient_at_that_power_factor_microvolt_per_K": {"300 K": 169, "600 K": 208, "900 K": 229}, "gap_of_these_bands_eV": 2.73}, "structure": {"cell": {"a": 3.897, "b": 10.141, "c": 10.009}, "sites": [["Ag", "4c", 0, 0.0675, 0.25], ["Mg", "8f", 0, 0.357, 0.0604], ["F", "4c", 0, 0.308, 0.25], ["F", "8f", 0, 0.1759, 0.5348], ["F", "8f", 0, 0.4547, 0.6134]], "relaxed_in": "r²SCAN", "starting_structure": "a calculated one from the Alexandria database"}, "ground_state": {"method": "r²SCAN", "program": "dft", "energy_above_hull_meV_per_atom": 51, "magnetic_order": "none"}, "notes_on_the_results": {"notes": ["The bands have a gap of 2.73 eV, against a gap of 2.78 eV without spin–orbit coupling.", "Within 0.3 eV of their top, the valence bands have maxima at the zone-boundary point k = (0, 1, 0) (one valley) and at the zone-boundary point k = (0, 0, 0.5) (one valley, 0.05 eV lower). Here k is in the reciprocal axes of the conventional cell. Valleys with a barrier of under 15 meV between them count as one. Where two bands cross, the interpolation can make the crossing look like a valley.", "The sums count the calculated bands' states within 1.2 eV of the band edges, with BoltzTraP2's limit on the Fermi function's argument (fd._FD_XMAX) set to 60. For the second set, our script finds the mean squared velocity at each energy in bins of 0.005 meV, on up to eight randomly shifted k-meshes.", "BoltzTraP2 interpolated the bands from 639 k-points that symmetry leaves distinct, and misses further points near the edges by about 1 meV. The crystal's lattice planes lie up to 10.0 Å apart, so each k-point near a band edge was put on a line of 16 across the zone, at right angles to those planes. As a check, the sums were repeated with lines of half as many, and with a Fourier series that is smoother from one line to the next, each time with other random shifts. That changes the given tables of Seebeck coefficients and conductivities by 4% or less, with a coefficient's size taken as at least 86 μV/K and at most 500. Any that it changes by over 5%, or doesn't give, is null, as is an axis's coefficient wherever its conductivity is. So is any mass or power factor that rests on one, or itself changes by over 10%, or whose best doping isn't settled.", "The values without an axis are for grains of all orientations side by side. It can conduct under 5% as well along b as it does at best, so the coefficient there is of little use.", "The highest power factor is sought among the dopings of 10¹⁷ to 10²¹ per cm³ that give the coefficient the carriers' own sign, and leave the Fermi level within 0.5 eV of the gap. At 600 and 900 K it is still rising at one of those limits."]}, "run_times": {"this_property": ["r²SCAN+SOC single point with band energies, 3 runs (16 atoms, 48 k-points): from 15 s (bands at 27 k-points) to 43 s (bands at 114 k-points) on 16 vCPUs (Intel Xeon), summing to 80 s.", "r²SCAN+SOC single point with band energies, 2 runs (16 atoms, 48 k-points, bands at 243 k-points): 57 to 90 s each on 16 vCPUs (Intel Xeon).", "BoltzTraP2, band interpolation and Boltzmann transport, 3 runs (16 atoms, 8 bands): from 13 s (347 irreducible k-points) to 19 s (639 irreducible k-points) on 4 vCPUs (AMD EPYC), summing to 47 s.", "BoltzTraP2, band interpolation and search for valleys (16 atoms, 8 bands, 159 irreducible k-points): 2 s on 4 vCPUs (Intel Xeon).", "Together these used 64 vCPU-minutes."]}}